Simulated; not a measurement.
{"formula": "Sc2Hf4In3N3", "space_group": "C2/c", "property": "orbital make-up of the electronic states", "method": {"name": "r²SCAN, with Löwdin's projections of the states", "program": "our DFT code", "known_error": "In our tests on 61 crystals, our DFT code and VASP agreed within 0.05 eV on a centre and 1 point on a share nine times in ten, but another choice of orbitals often changes a share by 10 to 60% of itself, and typically moves a centre by 0.1 eV, or by 0.3 for an early metal's d and 0.7 for a metal's p."}, "notes": ["Our DFT code projects the states on free atoms' orbitals, made orthogonal by Löwdin's method, and our own script averages over energy, so counts and shares are approximate.", "A shell's centre is the mean energy of the middle 80% of its filled states, over all its element's atoms, and its marks are the means around their 10% and 90% points. Its count includes its share of the bonds, so a formally empty shell has one too.", "What a shell has below the lowest energy that is counted, as in the 2s bands of N, O and F, is left out, so its count can be short.", "Energies are from the Fermi level, and states are counted down to −12 eV, or −17 for In 5s. A shell may have gaps between its marks, so its centre is a mean and needn't be a level. Weight in a distant band can pull a mark far out, and the centre too.", "Densities of states are of both spins, and are converged to about 5%, except beside narrow peaks and in dips. Those at the Fermi level are averaged over about 0.1 eV, so beside a steep edge they take in its tail.", "The rest of the states lies in shells that aren't named, such as most elements' outer s, or in no orbital, as between the atoms. Most metals' empty p shells aren't projected on, so their neighbours' counts and shares take in part of that weight.", "The d shell of Sc is wide enough to take in part of the neighbours' states, so its weight in the filled states and at the Fermi level can be too high.", "These states are calculated without spin–orbit coupling, which would split Hf 5d and In 5p."], "structure": {"cell": {"a": 9.818, "b": 5.672, "c": 14.908, "beta": 102.68}, "sites": [["Sc", "8f", 0.0536, 0.0817, 0.9164], ["Hf", "8f", 0.1102, 0.4131, 0.0813], ["Hf", "8f", 0.2247, 0.4183, 0.4187], ["In", "4e", 0, 0.5777, 0.25], ["In", "8f", 0.1698, 0.0863, 0.2508], ["N", "4c", 0.25, 0.25, 0], ["N", "8f", 0.0843, 0.2527, 0.5]], "relaxed_in": "r²SCAN", "starting_structure": "a calculated one from the Open Quantum Materials Database"}, "values": {"filled_shells": {"Sc 3d": {"electrons_per_atom": 1.8, "centre_eV": -2.53, "lower_mark_eV": -6.0, "upper_mark_eV": -0.5}, "Hf 5d": {"electrons_per_atom": 2.7, "centre_eV": -3.02, "lower_mark_eV": -6.3, "upper_mark_eV": -0.7}, "In 5s": {"electrons_per_atom": 1.1, "centre_eV": -5.78, "lower_mark_eV": -8.6, "upper_mark_eV": -2.5}, "In 5p": {"electrons_per_atom": 2.3, "centre_eV": -2.89, "lower_mark_eV": -6.9, "upper_mark_eV": -1.1}, "N 2p": {"electrons_per_atom": 4.1, "centre_eV": -5.46, "lower_mark_eV": -6.6, "upper_mark_eV": -4.4}}, "states_at_the_fermi_level_per_eV_per_atom": 0.26, "mean_states_per_eV_per_atom_in_ranges_from_the_fermi_level": {"−1.5 to 0 eV": 0.37, "−0.3 to 0 eV": 0.24, "0 to 0.3 eV": 0.3, "0 to 1.5 eV": 0.44}, "shares_at_the_fermi_level_percent": {"Hf 5d": 51, "Sc 3d": 24, "In 5p": 13, "N 2p": 3, "In 5s": 2, "the rest": 8}, "states_at_the_fermi_level_per_eV_per_atom_of_its_element": {"Sc 3d": 0.37, "Hf 5d": 0.4, "In 5s": 0.025, "In 5p": 0.13, "N 2p": 0.03}}, "ground_state": {"method": "r²SCAN", "program": "our DFT code", "energy_above_hull_meV_per_atom": 0, "magnetic_order": "none"}, "notes_on_the_results": {"notes": ["Within 1.5 eV of the Fermi level the density of states, per eV and atom and averaged over about 0.1 eV, is highest (0.85) at the lower end of that range. Within 1.5 eV of the Fermi level it is lowest (0.21) at −0.45 eV."]}, "run_times": {"this_property": ["Our DFT code, r²SCAN single point with density of states (24 atoms, 147 k-points, 980-point k-mesh for the density of states): 6.2 min on 16 vCPUs (Intel Xeon)."]}}